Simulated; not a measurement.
{"formula": "PdCrO4", "space_group": "Cmmm", "property": "lattice thermal conductivity", "of": {"temperature_K": 600}, "method": {"name": "the phonons' Boltzmann equation with three-phonon, four-phonon and isotope scattering but none by spins, and wave-like tunnelling between branches, on forces from r²SCAN", "program": "The DFT code, phono3py 4.13 and FourPhonon 1.3, with our own scripts for the force constants", "known_error": "In our test of r²SCAN near 300 K on 44 crystals that are bonded in three dimensions, it lay typically 13% above single crystals' measured values and 50% above polycrystals', and one in ten was off by a factor of 2. None of those was a metal or a magnet, or held hydrogen."}, "notes": ["The conductivity is a mean over directions, for the perfect lattice as it is at 0 K, whether or not that survives to this temperature.", "The force constants were fitted to the forces in 76 randomly displaced supercells, without the long-range forces of Born charges, for which the crystal's gap in r²SCAN is too narrow.", "The forces are those of the antiferromagnetic state that was calculated, at 0 K. Heat that the spins carry is left out, and so is their scattering of phonons. That scattering would lower the lattice's part, above all where the spins are disordered. In our test at 300 K, MnF₂, MnO and MnTe, and NiO and Fe₂O₃ with a U, came out at 0.7 to 1.4 times their measured conductivities, but Cr₂O₃ at 3.4 times.", "The strongest bonds set the cubic forces' share, which says little of a loosely held atom.", "The carriers' medians are weighted by the heat that each mode carries, and that of the free path needn't be the product of the other two. These medians follow whichever modes still carry the heat, so more scattering can raise them.", "The carriers' speed along a direction is only its part that way, and the figures that name no direction are of the mean.", "Branches are counted from the lowest at each wavevector.", "The phonons' mesh has 1,666 wavevectors, and a listed mode's share of the heat is that of all its equivalent wavevectors together. The modes nearest Γ also stand for the longer waves that the mesh misses, so their shares, and those of the lowest frequencies, depend on the mesh.", "Tunnelling between branches is in the conductivity, and is left out of the shares of the heat and of the medians.", "The crystal is taken as perfectly ordered, and any mixing of its elements on one kind of site, as in a solid solution, would usually lower the conductivity, and greatly if their masses differ widely.", "An element's sites are numbered in the order in which the structure lists them.", "The heat capacity and the diffusivity too are the vibrations' alone.", "Wavevectors q are in the reciprocal axes of the conventional cell.", "The remaining notes are on the crystal's structure and ground state.", "r²SCAN can choose the wrong magnetic order, or give one to a crystal that really has none."], "caution": "The crystal's structure or ground state is in some doubt; see the notes after the results.", "values": {"conductivity_W_per_m_K": 17, "conductivity_by_axis_W_per_m_K": {"a": 12, "b": 14, "c": 25}, "isotopically_pure_conductivity_W_per_m_K": 17, "conductivity_in_100_nm_grains_W_per_m_K": 13, "conductivity_by_axis_within_one_100_nm_grain_W_per_m_K": {"a": 8.5, "b": 10, "c": 19}, "frequency_below_which_heat_is_carried_in_100_nm_grains_cm-1": {"50%": 156, "90%": 319}, "percent_of_heat_by_the_lowest_three_branches_in_100_nm_grains": 67, "lattice_thermal_diffusivity_mm2_per_s": 4.4, "isochoric_heat_capacity_MJ_per_m3_K": 3.78, "heat_carriers": {"median_free_path_nm": 20, "median_speed_km_per_s": 4.1, "median_lifetime_ps": 4.4, "percent_of_heat_capacity_that_carries_half_the_heat": 2.4}, "heat_carriers_along_the_best_direction": {"median_speed_km_per_s": 3.5, "median_lifetime_ps": 3.6, "percent_of_heat_capacity_that_carries_half_the_heat": 2.2}, "heat_carriers_along_the_worst_direction": {"median_speed_km_per_s": 3.1, "median_lifetime_ps": 5.5, "percent_of_heat_capacity_that_carries_half_the_heat": 0.77}, "frequency_below_which_heat_is_carried_cm-1": {"50%": 133, "90%": 293}, "percent_of_heat_by_frequency_cm-1": {"0 to 50": 11, "50 to 100": 25, "100 to 150": 22, "150 to 200": 16, "200 to 250": 11, "250 to 300": 5, "300 to 350": 4, "350 to 400": 1, "over 400": 4}, "percent_of_heat_by_branch": {"1": 28, "2": 24, "3": 22, "4": 9, "5": 5, "6": 2, "7 to 18": 10}, "modes_that_carry_the_most_heat": [{"branch": 3, "at": "q = (0, 0, 1/17)", "equivalent_wavevectors": 2, "frequency_cm-1": 57, "speed_km_per_s": 8.6, "lifetime_ps": 47, "percent_of_heat": 2.8}, {"branch": 3, "at": "q = (1/7, 1/7, 1/17)", "equivalent_wavevectors": 8, "frequency_cm-1": 96, "speed_km_per_s": 8.0, "lifetime_ps": 7.6, "percent_of_heat": 1.4}, {"branch": 1, "at": "q = (1/7, 1/7, 1/17)", "equivalent_wavevectors": 8, "frequency_cm-1": 49, "speed_km_per_s": 4.1, "lifetime_ps": 24, "percent_of_heat": 1.2}, {"branch": 1, "at": "q = (1/7, 0, 1/17)", "equivalent_wavevectors": 4, "frequency_cm-1": 39, "speed_km_per_s": 5.1, "lifetime_ps": 28, "percent_of_heat": 1.2}, {"branch": 3, "at": "q = (0, 1/7, 1/17)", "equivalent_wavevectors": 4, "frequency_cm-1": 90, "speed_km_per_s": 8.7, "lifetime_ps": 9.5, "percent_of_heat": 1.2}, {"branch": 2, "at": "q = (1/7, 0, 1/17)", "equivalent_wavevectors": 4, "frequency_cm-1": 50, "speed_km_per_s": 5.1, "lifetime_ps": 27, "percent_of_heat": 1.1}, {"branch": 2, "at": "q = (0, 0, 1/17)", "equivalent_wavevectors": 2, "frequency_cm-1": 35, "speed_km_per_s": 5.4, "lifetime_ps": 48, "percent_of_heat": 1.1}, {"branch": 2, "at": "q = (0, 1/7, 0)", "equivalent_wavevectors": 2, "frequency_cm-1": 41, "speed_km_per_s": 5.3, "lifetime_ps": 36, "percent_of_heat": 1.0}], "heat_capacity_weighted_anharmonic_linewidth_percent_of_frequency": 2.0, "cubic_forces_at_classical_thermal_displacements_percent_of_harmonic": 18, "four_phonon_percent_of_heat_carrying_phonons_scattering": 8, "tunnelling_percent_of_conductivity": 2}, "structure": {"cell": {"a": 6.341, "b": 6.268, "c": 3.009}, "sites": [["Pd", "2a", 0, 0, 0], ["Cr", "2c", 0.5, 0, 0.5], ["O", "4g", 0.3127, 0, 0], ["O", "4j", 0, 0.2046, 0.5]], "relaxed_in": "r²SCAN", "starting_structure": "a calculated one, made by putting other elements into a structure from the Materials Project or the Crystallography Open Database and relaxing it with the learned potential PET-OMat"}, "ground_state": {"method": "r²SCAN", "program": "dft", "energy_above_hull_meV_per_atom": 37, "magnetic_order": "antiferromagnetic"}, "notes_on_the_results": {"notes": ["The conductivity would be 9% higher without four-phonon scattering, and 2% lower in the relaxation-time approximation.", "Our own correction for the longest sound waves, which phono3py's mesh samples poorly, gives 8% of the conductivity.", "The grains' walls are taken to scatter every phonon. The conductivity in grains includes 0.38 W/(m K) of tunnelling, which was calculated again with the walls' scattering added to the modes' widths. The values by axis within one grain include tunnelling.", "By the fitted force constants, the lowest optical mode at Γ is 123 cm⁻¹, with 100% of its kinetic energy on O (56% on O2 and 44% on O1); and the lowest mode of the waves that double the cell, at the zone-boundary point q = (1, 0, 0), is 113 cm⁻¹, moving the atoms mostly along a, with 58% of its kinetic energy on Pd, 22% on Cr and 19% on O (15% on O1). A mode can be low because its atoms are heavy, so these shares needn't show which atom is held most loosely.", "A separate calculation of its harmonic spectrum, by frozen waves, found no imaginary mode at its own wavevectors.", "The remaining notes are on the crystal's structure and ground state.", "Another structure of this formula, one built by analogy with a form of NiCrO₄, in space group Cmcm, lies 15 meV per atom below the crystal.", "Without a U, the gap in r²SCAN of a compound with moments on an open d shell can be several times too narrow."]}, "run_times": {"this_property": ["Drawing of randomly displaced supercells: 2 s on 4 vCPUs (AMD EPYC).", "r²SCAN single point, 80 runs (spin-polarised): from 26 s (48 atoms, 36 k-points) to 2.3 min (60 atoms, 80 k-points) on 16 vCPUs, summing to 86 min.", "phono3py and FourPhonon, phonon Boltzmann transport with three-phonon scattering and randomly sampled four-phonon processes, after a fit of force constants to given forces (6 atoms, 1,666 three-phonon q-points): 3.2 min on 16 vCPUs (AMD EPYC).", "Together these used 24 vCPU-hours."]}}